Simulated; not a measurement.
{"formula": "SrNbO3", "space_group": "Pm-3m", "property": "core-level shift in X-ray photoemission", "of": {"line": "O 1s", "reference": "IrO₂, in space group 136"}, "method": {"name": "r²SCAN without spin–orbit coupling, with a core electron lifted to the Fermi level on one atom in a supercell of 40 atoms, and the valence electrons relaxed (ΔSCF). Our own script subtracts the reference crystal's result", "program": "VASP 6.6.1", "known_error": "In our tests on 43 lines of metals it missed the measured shifts by 0.3 eV on average, and Pd's and Pt's in intermetallics were about 0.6 too high."}, "notes": ["A positive shift is a higher binding energy than the reference's. The initial-state part is from the level's depth in the ground state, and the screening part is positive where the hole is screened less well than in the reference. Satellites, vibrations and surfaces are left out.", "The level's depth is from the crystal's own cell, and the screening part from two runs of the supercell with the same settings, with the hole and without. There the hole's atom is a species of its own, and the others may have softer PAW files.", "The reference was calculated at its measured structure.", "The remaining notes are on the crystal's structure and ground state.", "A measured crystal that otherwise matches it is reported with a distortion to a lower symmetry, which the calculated one lacks."], "structure": {"cell": {"a": 4.038}, "sites": [["Sr", "1a", 0, 0, 0], ["Nb", "1b", 0.5, 0.5, 0.5], ["O", "3c", 0, 0.5, 0.5]], "relaxed_in": "r²SCAN", "starting_structure": "a calculated one from the Materials Project"}, "values": {"binding_energy_from_the_fermi_level_eV": 531.1, "binding_energy_shift_eV": 1.1, "initial_state_part_eV": 0.51, "screening_part_eV": 0.58, "counted_from": "the Fermi level", "reference_counted_from": "the Fermi level"}, "ground_state": {"method": "r²SCAN", "program": "our DFT code", "energy_above_hull_meV_per_atom": 4, "magnetic_order": "none"}, "run_times": {"this_property": ["VASP, r²SCAN ground state with its core levels, 2 runs: 24 s (5 atoms, 1,372 k-points) and 61 s (6 atoms, 1,408 k-points) on 16 vCPUs.", "VASP, r²SCAN ΔSCF core-level binding energy from a ground state and a core-hole run, 2 runs: 3.2 min (40 atoms, 54 k-points) and 15 min (48 atoms, 75 k-points) on 16 vCPUs.", "Together these used 5.2 vCPU-hours.", "Its runs, timed or not, include those on its reference."]}}